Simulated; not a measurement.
{"formula": "MgVO(AsO4)", "space_group": "P2_12_12_1", "property": "electric field gradients and quadrupole couplings", "method": {"name": "r²SCAN", "program": "dft", "known_error": "In our tests on 74 crystals, none a known magnet or with a U, 83 quadrupole couplings lay typically 10% from the measured ones, but small ones can be far off, and in four salts with nearly degenerate d orbitals Fe's Mössbauer splittings were mostly 1.6 to 3 times too large."}, "notes": ["The gradients are for atoms at rest. Vzz is the tensor's principal value of largest size. A coupling is the size of eQVzz/h, for the isotope's tabulated quadrupole moment Q (Stone, IAEA, INDC(NDS)-0833, 2021). A site's number counts its element's sites in the structure's order.", "The remaining notes are on the crystal's structure and ground state.", "r²SCAN can choose the wrong magnetic order, or give one to a crystal that really has none."], "caution": "The crystal's structure or ground state is in some doubt; see the notes after the results.", "values": {"sites": {"Mg": {"Vzz_1e21_V_per_m2": -3.51, "asymmetry": 0.55, "isotope": "25Mg", "quadrupole_coupling_size_MHz": 16.9, "highest_NQR_line_MHz": 4.81}, "V": {"Vzz_1e21_V_per_m2": 9.8, "asymmetry": 0.3, "isotope": "51V", "quadrupole_coupling_size_MHz": 12.3, "highest_NQR_line_MHz": 2.62}, "As": {"Vzz_1e21_V_per_m2": 5.46, "asymmetry": 0.78, "isotope": "75As", "quadrupole_coupling_size_MHz": 41.1, "highest_NQR_line_MHz": 22.6}, "O1": {"Vzz_1e21_V_per_m2": -1.7, "asymmetry": 0.75, "isotope": "17O", "quadrupole_coupling_size_MHz": 1.05, "highest_NQR_line_MHz": 0.291}, "O2": {"Vzz_1e21_V_per_m2": 12.1, "asymmetry": 0.44, "isotope": "17O", "quadrupole_coupling_size_MHz": 7.46, "highest_NQR_line_MHz": 2.16}, "O3": {"Vzz_1e21_V_per_m2": 12.9, "asymmetry": 0.14, "isotope": "17O", "quadrupole_coupling_size_MHz": 7.97, "highest_NQR_line_MHz": 2.38}, "O4": {"Vzz_1e21_V_per_m2": 12.7, "asymmetry": 0.18, "isotope": "17O", "quadrupole_coupling_size_MHz": 7.84, "highest_NQR_line_MHz": 2.34}, "O5": {"Vzz_1e21_V_per_m2": 12.5, "asymmetry": 0.46, "isotope": "17O", "quadrupole_coupling_size_MHz": 7.74, "highest_NQR_line_MHz": 2.23}}}, "structure": {"cell": {"a": 6.031, "b": 8.139, "c": 8.254}, "sites": [["Mg", "4a", 0.1242, 0.162, 0.3217], ["V", "4a", 0.2417, 0.7566, 0.4915], ["As", "4a", -0.0014, 0.076, 0.6909], ["O", "4a", -0.0009, 0.1507, 0.1058], ["O", "4a", 0.011, 0.3824, 0.8862], ["O", "4a", 0.0256, 0.2109, 0.5403], ["O", "4a", 0.2381, 0.6257, 0.7112], ["O", "4a", 0.2207, 0.0649, 0.8196]], "relaxed_in": "r²SCAN", "starting_structure": "a calculated one from the Materials Project"}, "ground_state": {"method": "r²SCAN", "program": "dft", "energy_above_hull_meV_per_atom": 167, "magnetic_order": "antiferromagnetic"}, "notes_on_the_results": {"notes": ["By Löwdin's projections, As's p orbital along the axis of Vzz holds 0.66 electrons, and the two across it 0.67 each on average. These counts move charge from anions to cations, so they compare only between sites with like neighbours, and to about 0.03 electron. In our tests an imbalance of under 0.2 electron followed the gradient poorly.", "The gradients are those of the magnetic state, whose order, uneven filling of the orbitals or slight distortion can give a site a gradient or an asymmetry that the structure's symmetry forbids. Where it makes a site's atoms differ, the largest is given. Vzz runs from −1.70 to −1.56 at O1. An NQR line leaves out the hyperfine field of that order, which would split it.", "The remaining notes are on the crystal's structure and ground state.", "In its magnetic order, a distortion shifts atoms by up to 0.03 Å, which is averaged out in the structure that is given.", "Without a U, the gap in r²SCAN of a compound with moments on an open d shell can be several times too narrow."]}, "run_times": {"this_property": ["r²SCAN single point with electric field gradients (64 atoms, 54 k-points, spin-polarised): 7.2 min on 16 vCPUs (Intel Xeon).", "r²SCAN single point (64 atoms, 54 k-points, spin-polarised): 7.7 min on 16 vCPUs (Intel Xeon).", "Together these used 4.0 vCPU-hours."]}}